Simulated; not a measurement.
{"formula": "MgBr2", "space_group": "P-3m1", "property": "relaxed structure and ground state", "method": {"name": "LAK", "program": "VASP 6.6.1", "in_general": "The crystal is relaxed with density functional theory in VASP, a plane-wave PAW code, using LAK, a meta-GGA functional, with spin. DFT starts from a learned potential's guess (PET-MAD or PET-OMat) where that lies near the starting structure, and from the starting structure too where the guess goes far. A few collinear magnetic orders are tried wherever a moment survives, and the relaxation keeps the starting symmetry unless such an order lowers it. All this is at 0 K, for perfectly ordered crystals, without zero-point energy, spin–orbit coupling, a Hubbard U or long-range dispersion forces. VASP gives the energies, forces and stresses, and our own optimiser moves the atoms and the cell, with the stress corrected for the finite cutoff."}, "structure": {"cell": {"a": 3.867, "c": 6.302}, "sites": [["Mg", "1a", 0, 0, 0], ["Br", "2d", "1/3", "2/3", 0.2369]], "relaxed_in": "LAK", "starting_structure": "a calculated one from the Materials Project", "before_relaxation": {"space_group": "P-3m1", "cell": {"a": 3.857, "c": 6.402}, "sites": [["Mg", "1a", 0, 0, 0], ["Br", "2d", "1/3", "2/3", 0.2335]]}}, "values": {"volume_Å3_per_atom": 27.2, "density_g_per_cm3": 3.75, "formation_energy_eV_per_atom": -1.652, "band_gap_eV": 5.33, "least_direct_gap_eV": 5.33, "magnetic_order": "none"}, "measured": ["Measured at an unlisted temperature: a = 3.810 Å and c = 6.260 Å (Wyckoff, Crystal Structures, volume 1, 1963; COD 9009107). The relaxed volume is 3.7% larger. Only the cell is compared, since that entry's coordinates are uncertain."], "notes_on_the_results": {"notes": ["Relaxed MgBr₂: space group P-3m1, 3 atoms in the primitive cell, 27.20 Å³ per atom, 3.75 g/cm³", "Neighbours: Mg has 6 Br at 2.69 Å [MgBr₆ octahedron]. Br has 3 Mg at 2.69 Å. The shortest Mg–Mg distance is 3.87 Å.", "The strongest bonds, judged by their lengths, form layers, and the shortest contact between those is Br–Br at 4.00 Å.", "Formation energy: −1.652 eV per atom, from hcp Mg (space group P6_3/mmc) and solid Br₂ (space group Cmce).", "Magnetism: no moments survive from a start with parallel spins.", "Band gap (LAK): 5.33 eV, direct, at Γ."]}, "run_times": {"this_calculation": ["VASP, LAK single point (3 atoms, 75 k-points, spin-polarised, light settings): 34 s on 4 vCPUs (AMD EPYC).", "The learned potential PET-OMat, finite-difference Hessian to precondition DFT's relaxation, 2 runs (3 atoms): 10 to 11 s each on 4 vCPUs (AMD EPYC).", "VASP, LAK relaxation, 2 runs (3 atoms): 2.0 min (288 k-points, 3 steps) and 2.4 min (75 k-points, 5 steps) on 4 vCPUs (AMD EPYC).", "VASP, LAK single point with band energies (3 atoms, 144 k-points, bands at 102 k-points): 2.0 min on 4 vCPUs (AMD EPYC).", "Together these used 29 vCPU-minutes."]}}